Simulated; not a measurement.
{"formula": "Mo2(PO4)3", "space_group": "P-1", "property": "relaxed structure and formation energy", "method": {"name": "r²SCAN+U (U = 2.7 eV on Mo)", "program": "dft", "known_error": "On oxides and halides with a U in our tests, it missed measured formation enthalpies by 0.03 eV per atom and volumes by 1% on average. Its competing phases and elements may have used any of our builds. Put on one zero, their energies agreed within 0.13 meV per atom in nine of ten, but about one magnetic run in fifty ended in another state."}, "notes": ["DFT took every step of the relaxation. No distortion of lower symmetry was looked for, except any that an order of spins or orbitals brings, so the crystal may be unstable against one.", "The hull is built from a list of measured and predicted phases of these elements, in the same method. Most of those were relaxed by a learned potential and then loosely by DFT, which in a few left the potential's cell as it was.", "The energies of the metals with a U, and of O₂, F₂ and Cl₂, each have a shift that is fitted to measured formation enthalpies.", "A label such as Mo1 counts that element's sites, in the structure's order.", "The formation energy is relative to Mo's fitted energy, black P (measured enthalpies usually start from red P or else from white P, which lies higher) and O₂'s fitted energy.", "The gap in r²SCAN+U may be too narrow, but a U on Mo or W can also open a gap in a crystal that is really a metal.", "r²SCAN+U can choose the wrong magnetic order, or give one to a crystal that really has none."], "caution": "Some of these results are doubtful; see the notes after them.", "values": {"formation_energy_eV_per_atom": -2.292, "energy_above_hull_meV_per_atom": 14, "band_gap_eV": 1.46, "gap_is_direct": false, "least_direct_gap_eV": 1.47, "density_g_per_cm3": 3.36, "volume_Å3_per_atom": 13.86, "magnetic_order": "antiferromagnetic", "kind_of_order_is_decided_in_this_method": true, "net_moment_μB_per_formula_unit": 0.0, "dimensions_of_bonding": 3, "is_polar": false, "nearest_neighbours_Å": {"P–O": 1.5, "Mo–O": 1.88}, "neighbours": {"Mo1": "6 O at 1.88 to 2.00 Å [MoO₆ octahedron, angles 87 to 93°]", "Mo2": "6 O at 1.99 to 2.07 Å [MoO₆ octahedron, angles 87 to 94°]", "P1, P2 and P3": "4 O at 1.50 to 1.57 Å", "O1, O2, O3, O4, O5, O6, O7, O8, O9, O10, O11 and O12": "1 P at 1.50 to 1.57 Å and 1 Mo at 1.88 to 2.07 Å (P–O–Mo 138 to 163°)"}, "lowest_mixture_of_other_formulas": [{"formula": "MoP2O7", "space_group": "P2_1", "share_of_atoms": 0.588, "formation_energy_eV_per_atom": -2.345, "structure_is_from": "the Materials Project"}, {"formula": "MoO(PO4)", "space_group": "P4/n", "share_of_atoms": 0.412, "formation_energy_eV_per_atom": -2.251, "structure_is_from": "the Materials Project"}], "energy_above_that_mixture_meV_per_atom": 14}, "structure": {"cell": {"a": 8.53, "b": 8.566, "c": 8.85, "alpha": 61.55, "beta": 61.86, "gamma": 60.67}, "sites": [["Mo", "2i", 0.1365, 0.1418, 0.0763], ["Mo", "2i", 0.361, 0.3588, 0.431], ["P", "2i", 0.0347, 0.7493, 0.2507], ["P", "2i", 0.2453, 0.539, 0.7455], ["P", "2i", 0.471, 0.0254, 0.2499], ["O", "2i", 0, 0.8094, 0.0685], ["O", "2i", 0.0812, 0.9071, 0.2379], ["O", "2i", 0.0971, 0.7311, 0.7657], ["O", "2i", 0.151, 0.2547, 0.5983], ["O", "2i", 0.1936, 0.5623, 0.2667], ["O", "2i", 0.1893, 0.3806, 0.9137], ["O", "2i", 0.248, 0.5297, 0.5759], ["O", "2i", 0.2848, 0.0965, 0.2054], ["O", "2i", 0.3669, 0.9913, 0.9249], ["O", "2i", 0.4368, 0.5284, 0.7296], ["O", "2i", 0.462, 0.1769, 0.3], ["O", "2i", 0.476, 0.84, 0.401]], "relaxed_in": "r²SCAN+U (U = 2.7 eV on Mo)", "before_relaxation": {"source": "a calculated one from the Materials Project", "space_group": "P-1", "cell": {"a": 8.561, "b": 8.586, "c": 9.023, "alpha": 61.64, "beta": 61.85, "gamma": 60.43}, "sites": [["Mo", "2i", 0.1349, 0.1396, 0.0749], ["Mo", "2i", 0.3578, 0.3536, 0.4396], ["P", "2i", 0.0403, 0.7454, 0.2477], ["P", "2i", 0.2452, 0.5441, 0.7441], ["P", "2i", 0.4659, 0.0287, 0.2521], ["O", "2i", 0.0291, 0.799, 0.0636], ["O", "2i", 0.1027, 0.8812, 0.2508], ["O", "2i", 0.1052, 0.741, 0.7557], ["O", "2i", 0.1604, 0.2452, 0.614], ["O", "2i", 0.1759, 0.5384, 0.2998], ["O", "2i", 0.1926, 0.3869, 0.9074], ["O", "2i", 0.2545, 0.5298, 0.5747], ["O", "2i", 0.2787, 0.1039, 0.2196], ["O", "2i", 0.3672, 0.9931, 0.9173], ["O", "2i", 0.4429, 0.5364, 0.7209], ["O", "2i", 0.4676, 0.1709, 0.3106], ["O", "2i", 0.483, 0.8346, 0.4004]]}}, "notes_on_the_results": {"notes": ["Through its 6 O, each Mo shares corners with 6 P. Through its 4 O, each P shares corners with 4 Mo.", "Started from a learned potential's guess instead, DFT ends with 22 of the 34 atoms over 0.15 Å from the places that are given, by up to 0.55 Å for O, and with other spins. That is 50 meV higher for all 34 atoms together, though on another k-mesh.", "Another structure of this formula, one from the Materials Project in space group P2_1/c, lies 14 meV per atom below the crystal. That structure has a formation energy of −2.306 eV per atom and 14.7 Å³ per atom, and is listed with 68 atoms in its primitive cell. On its own mesh of k-points, that structure's gap is 1.8 eV in r²SCAN+U (a full calculation may find another magnetic order, and a gap that differs by about 1 eV).", "Occupations of the d shells' natural orbitals, out of 1 for each spin, with U = 2.7 eV on Mo: Mo2, majority 0.97 × 2, 0.34, 0.30, 0.26 and minority 0.30, 0.29, 0.20, 0.14 × 2; Mo1, majority 0.97, 0.37, 0.35, 0.33, 0.32 and minority 0.35, 0.34, 0.28 × 2, 0.21.", "The electrons with a U may settle in several states, and this is the lowest that a search found in this cell.", "The band gap is indirect, from a point near k = (0, 0.33, 0.6) to a point near k = (0.43, 0.23, 0.08). The least direct gap lies at a point near k = (0.2, 0.67, 0.47). Here k is in the reciprocal axes of the conventional cell."]}, "run_times": {"relaxation_and_ground_state": ["The learned potential PET-MAD, first guess at the structure, which DFT may not use (34 atoms): 19 s on 4 vCPUs (AMD EPYC).", "r²SCAN+U single point, 106 runs: from 20 s (34 atoms, 48 k-points, light settings) to 5.9 min (68 atoms, 72 k-points, spin-polarised) on 16 vCPUs (Intel Xeon), summing to 2.1 h.", "r²SCAN+U search for the lowest filling of the orbitals, 5 runs (34 atoms, 8 k-points, spin-polarised, light settings): 76 s to 29 min each on 4 vCPUs (Intel Xeon), summing to 58 min.", "r²SCAN+U relaxation, 5 runs (34 atoms, spin-polarised): from 47 s (3×3×3 k-mesh, 6 steps) to 10 min (108 k-points, 17 steps) on 16 vCPUs (Intel Xeon), summing to 18 min.", "r²SCAN+U single point with band energies, 2 runs (34 atoms, 120 k-points, spin-polarised): 2.8 min (bands at 77 k-points) and 9.5 min (bands at 121 k-points) on 16 vCPUs (Intel Xeon).", "Together these used 45 vCPU-hours."]}}